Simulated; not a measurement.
{"material": "RuAl(110) on ZrSiO₄(100) (zircon structure)", "family": "metal films on ceramics with which they would react", "design": {"metal": "RuAl(110)", "substrate": "ZrSiO4(100)"}, "interface": "RuAl(110) on ZrSiO₄(100) (zircon structure)", "metal_structure": "caesium chloride", "model": "A clean film on a clean face, at 0 K. It is strained to a common cell with at least six of its atoms to a layer, and never to a smaller one or a multiple of that, even where the two lattices match, so it usually meets the face at many different sites. The work of adhesion is the work to part them, or twice the metal's surface energy if that is less. The contact angle follows from it by the Young–Dupré equation.", "method": "r²SCAN+rVV10 with PAW at 450 eV, in the DFT code. The learned potential PET-MAD searched for the face's reconstruction and the film's placing, and DFT relaxed the lowest that it found, with the ceramic's lower half held and the film's outer layers rigid. There is no dipole correction. Each material's crystal and surface energy, and an insulator's band edges, were calculated once beforehand, and aren't among this design's timed runs.", "check_against_measurements": {"summary": "This method failed its check. On 45 pairs that would react, changes in the work of adhesion were 1.3 J/m² from those of liquid drops, mostly read at second hand, where 0.45 was allowed and predicting none gives 0.94. Under half of the large changes had the right sign. The drops' works were divided by 0.78, for temperature. A real drop lies on the products of its reaction, while this film lies on the unreacted crystal. The angle was not scored, and the height and any barrier are unchecked.", "properties": {}}, "known_limit": "The work to part is the strained film's, while the metal's surface energy is the unstrained one. The contact angle, the cap on the work of adhesion and any interface energy therefore mix the two, and may be biased where the strain changes the film's area by over 5%, as it does in this cell. The size of that bias wasn't calculated.", "warnings": ["The film is perfectly ordered, and none of its elements is let gather at a face. Its contact angle is only formal."], "work_of_adhesion_J_per_m2": 1.03, "work_to_part_J_per_m2": 1.03, "work_to_part_before_sides_relax_J_per_m2": 1.47, "work_to_part_by_PET_MAD_J_per_m2": 0.81, "given_back_as_sides_relax_J_per_m2": {"film": 0.05, "ceramic": 0.39}, "contact_angle_degrees": 128, "metal_surface_energy_J_per_m2": 2.7, "ceramic_surface_energy_mean_of_both_faces_J_per_m2": 1.28, "first_layer_above_highest_ceramic_atom_angstrom": 1.79, "first_layer_to_nearest_ceramic_atom": {"Al–O": {"least_angstrom": 1.86, "mean_angstrom": 2.67, "film_atoms": 6, "film_atoms_near_the_least": 3, "near_means_within_angstrom": 0.35}, "Al–Zr": {"least_angstrom": 3.25, "mean_angstrom": 3.6, "film_atoms": 6, "film_atoms_near_the_least": 3, "near_means_within_angstrom": 0.35}, "Al–Si": {"least_angstrom": 3.21, "mean_angstrom": 3.59, "film_atoms": 6, "film_atoms_near_the_least": 3, "near_means_within_angstrom": 0.35}, "Ru–O": {"least_angstrom": 2.11, "mean_angstrom": 2.56, "film_atoms": 6, "film_atoms_near_the_least": 3, "near_means_within_angstrom": 0.35}, "Ru–Zr": {"least_angstrom": 3.03, "mean_angstrom": 3.51, "film_atoms": 6, "film_atoms_near_the_least": 3, "near_means_within_angstrom": 0.35}, "Ru–Si": {"least_angstrom": 3.21, "mean_angstrom": 3.53, "film_atoms": 6, "film_atoms_near_the_least": 3, "near_means_within_angstrom": 0.35}}, "in_the_top_angstrom_of_a_cell_of_the_bare_face": "2 O", "area_angstrom2": 79.1, "film_principal_strains": [0.0462, 0.0048], "angle_as_laid_between_film_shortest_in_plane_bond_and_face_shortest_repeat_degrees": 55.8, "k_mesh": [4, 2, 1], "electron_barrier_with_HSE06_edges_eV": 1.98, "ceramic_HSE06_gap_on_its_mesh_eV": 6.51, "barrier_range_over_the_middle_atoms_eV": 0.44, "barrier_definition": "The bulk's HSE06 conduction edge, lined up on the electrostatic potential at the slab's middle atoms, less the slab's r²SCAN+rVV10 Fermi level. The range is the span of those atoms' line-ups. That span is between single sites of a thin, relaxed slab, and isn't the mean's error. In 173 test designs the innermost atoms alone moved the mean by at most about 0.25 eV.", "bulk_HSE06_and_r2SCAN_edges_seconds_on_16_CPUs": 24, "crystals": ["RuAl is indexed in Pm-3m, with a = 2.977 Å, as DFT relaxed it. It started from the Crystallography Open Database's entry 1527371, which PET-MAD relaxed first."], "structure_relaxed_by_PET_MAD": {"cell_angstrom": [[5.982, 0.0, 0.0], [0.0, 13.215, 0.0], [0.0, 0.0, 28.018]], "elements": ["O", "O", "O", "O", "Zr", "Zr", "Si", "Si", "O", "O", "O", "O", "Zr", "Zr", "Si", "Si", "O", "O", "O", "O", "O", "O", "O", "O", "O", "O", "O", "O", "Zr", "Zr", "Si", "Si", "O", "O", "O", "O", "Zr", "Zr", "Si", "Si", "O", "O", "O", "O", "O", "O", "O", "O", "O", "O", "O", "O", "Zr", "Zr", "Si", "Si", "O", "O", "O", "O", "Zr", "Zr", "Si", "Si", "O", "O", "O", "O", "O", "O", "O", "O", "Al", "Al", "Al", "Al", "Al", "Al", "Ru", "Ru", "Ru", "Ru", "Ru", "Ru", "Al", "Al", "Al", "Al", "Al", "Al", "Ru", "Ru", "Ru", "Ru", "Ru", "Ru", "Al", "Al", "Al", "Al", "Al", "Al", "Ru", "Ru", "Ru", "Ru", "Ru", "Ru", "Al", "Al", "Al", "Al", "Al", "Al", "Ru", "Ru", "Ru", "Ru", "Ru", "Ru"], "positions_angstrom": [[2.499, 1.65, 5.501], [2.499, 8.258, 5.501], [3.483, 4.954, 5.5], [3.483, 11.562, 5.5], [5.163, 4.954, 6.722], [5.163, 11.561, 6.722], [3.704, 1.65, 6.563], [3.704, 8.258, 6.563], [4.842, 2.841, 6.546], [4.842, 9.449, 6.546], [4.843, 0.46, 6.547], [4.843, 7.068, 6.547], [0.819, 1.65, 6.723], [0.819, 8.258, 6.723], [2.278, 4.953, 6.563], [2.278, 11.56, 6.563], [1.141, 6.144, 6.547], [1.141, 12.751, 6.547], [1.14, 3.763, 6.546], [1.14, 10.371, 6.546], [2.723, 1.651, 7.91], [2.723, 8.258, 7.91], [3.261, 4.954, 7.909], [3.261, 11.562, 7.909], [5.646, 4.955, 8.768], [5.646, 11.562, 8.768], [0.336, 1.653, 8.768], [0.336, 8.26, 8.768], [2.243, 1.652, 9.986], [2.243, 8.259, 9.986], [0.748, 4.956, 9.986], [0.748, 11.563, 9.986], [1.818, 6.174, 9.986], [1.818, 12.781, 9.986], [1.818, 3.737, 9.986], [1.818, 10.345, 9.986], [3.739, 4.956, 9.986], [3.739, 11.563, 9.986], [5.235, 1.652, 9.986], [5.235, 8.259, 9.986], [4.164, 2.87, 9.986], [4.164, 9.478, 9.986], [4.164, 0.434, 9.986], [4.164, 7.041, 9.986], [5.677, 4.958, 11.222], [5.67, 11.564, 11.237], [0.307, 1.62, 11.235], [0.307, 8.292, 11.236], [2.651, 1.598, 12.136], [2.651, 8.311, 12.136], [3.304, 4.962, 12.046], [3.312, 11.566, 12.082], [5.257, 4.955, 13.3], [5.203, 11.566, 13.302], [3.726, 1.688, 13.339], [3.727, 8.228, 13.339], [4.836, 2.855, 13.212], [4.766, 9.477, 13.484], [4.767, 0.441, 13.489], [4.838, 7.061, 13.218], [0.726, 1.67, 13.312], [0.726, 8.246, 13.312], [2.266, 4.956, 13.284], [2.204, 11.565, 13.261], [1.18, 6.168, 13.321], [1.139, 12.784, 13.296], [1.177, 3.748, 13.309], [1.141, 10.344, 13.297], [2.668, 1.895, 14.574], [2.671, 8.032, 14.578], [3.425, 4.952, 14.41], [3.273, 11.571, 14.473], [6.153, 11.574, 16.403], [6.064, 7.117, 16.361], [6.064, 16.038, 16.356], [9.184, 11.574, 16.31], [9.116, 7.204, 16.308], [9.12, 15.942, 16.305], [7.681, 13.801, 16.246], [7.679, 9.35, 16.245], [7.576, 4.97, 16.346], [4.745, 13.772, 16.262], [4.742, 9.378, 16.265], [4.491, 4.971, 16.205], [6.156, 13.777, 18.323], [6.156, 9.377, 18.324], [6.112, 4.969, 18.345], [9.15, 13.772, 18.311], [9.148, 9.38, 18.311], [9.106, 4.97, 18.353], [7.653, 11.578, 18.335], [7.629, 7.181, 18.346], [7.63, 15.974, 18.344], [4.642, 11.577, 18.374], [4.628, 7.173, 18.373], [4.628, 15.981, 18.372], [6.135, 11.576, 20.412], [6.135, 7.171, 20.412], [6.135, 15.981, 20.412], [9.126, 11.576, 20.412], [9.126, 7.171, 20.412], [9.126, 15.981, 20.412], [7.631, 13.778, 20.412], [7.631, 9.373, 20.412], [7.631, 4.968, 20.412], [4.64, 13.778, 20.412], [4.64, 9.373, 20.412], [4.64, 4.968, 20.412], [6.135, 13.778, 22.518], [6.135, 9.373, 22.518], [6.135, 4.968, 22.518], [9.126, 13.778, 22.518], [9.126, 9.373, 22.518], [9.126, 4.968, 22.518], [7.631, 11.576, 22.518], [7.631, 7.171, 22.518], [7.631, 15.981, 22.518], [4.64, 11.576, 22.518], [4.64, 7.171, 22.518], [4.64, 15.981, 22.518]]}, "structure_relaxed_by_DFT": {"cell_angstrom": [[5.982, 0.0, 0.0], [0.0, 13.215, 0.0], [0.0, 0.0, 28.018]], "elements": ["O", "O", "O", "O", "Zr", "Zr", "Si", "Si", "O", "O", "O", "O", "Zr", "Zr", "Si", "Si", "O", "O", "O", "O", "O", "O", "O", "O", "O", "O", "O", "O", "Zr", "Zr", "Si", "Si", "O", "O", "O", "O", "Zr", "Zr", "Si", "Si", "O", "O", "O", "O", "O", "O", "O", "O", "O", "O", "O", "O", "Zr", "Zr", "Si", "Si", "O", "O", "O", "O", "Zr", "Zr", "Si", "Si", "O", "O", "O", "O", "O", "O", "O", "O", "Al", "Al", "Al", "Al", "Al", "Al", "Ru", "Ru", "Ru", "Ru", "Ru", "Ru", "Al", "Al", "Al", "Al", "Al", "Al", "Ru", "Ru", "Ru", "Ru", "Ru", "Ru", "Al", "Al", "Al", "Al", "Al", "Al", "Ru", "Ru", "Ru", "Ru", "Ru", "Ru", "Al", "Al", "Al", "Al", "Al", "Al", "Ru", "Ru", "Ru", "Ru", "Ru", "Ru"], "positions_angstrom": [[2.499, 1.65, 5.501], [2.499, 8.258, 5.501], [3.483, 4.954, 5.5], [3.483, 11.562, 5.5], [5.163, 4.954, 6.722], [5.163, 11.561, 6.722], [3.704, 1.65, 6.563], [3.704, 8.258, 6.563], [4.842, 2.841, 6.546], [4.842, 9.449, 6.546], [4.843, 0.46, 6.547], [4.843, 7.068, 6.547], [0.819, 1.65, 6.723], [0.819, 8.258, 6.723], [2.278, 4.953, 6.563], [2.278, 11.56, 6.563], [1.141, 6.144, 6.547], [1.141, 12.751, 6.547], [1.14, 3.763, 6.546], [1.14, 10.371, 6.546], [2.723, 1.651, 7.91], [2.723, 8.258, 7.91], [3.261, 4.954, 7.909], [3.261, 11.562, 7.909], [5.646, 4.955, 8.768], [5.646, 11.562, 8.768], [0.336, 1.653, 8.768], [0.336, 8.26, 8.768], [2.243, 1.652, 9.986], [2.243, 8.259, 9.986], [0.748, 4.956, 9.986], [0.748, 11.563, 9.986], [1.818, 6.174, 9.986], [1.818, 12.781, 9.986], [1.818, 3.737, 9.986], [1.818, 10.345, 9.986], [3.739, 4.956, 9.986], [3.739, 11.563, 9.986], [5.235, 1.652, 9.986], [5.235, 8.259, 9.986], [4.164, 2.87, 9.986], [4.164, 9.478, 9.986], [4.164, 0.434, 9.986], [4.164, 7.041, 9.986], [5.66, 4.956, 11.197], [5.657, 11.563, 11.209], [0.323, 1.627, 11.209], [0.323, 8.286, 11.209], [2.664, 1.614, 12.101], [2.664, 8.301, 12.101], [3.304, 4.956, 12.013], [3.323, 11.564, 12.057], [5.231, 4.959, 13.295], [5.211, 11.566, 13.297], [3.734, 1.678, 13.318], [3.734, 8.24, 13.318], [4.842, 2.855, 13.22], [4.781, 9.482, 13.406], [4.781, 0.435, 13.406], [4.841, 7.061, 13.218], [0.752, 1.666, 13.31], [0.752, 8.25, 13.309], [2.253, 4.958, 13.242], [2.223, 11.566, 13.248], [1.176, 6.172, 13.258], [1.157, 12.787, 13.247], [1.176, 3.744, 13.26], [1.158, 10.344, 13.25], [2.645, 1.849, 14.54], [2.646, 8.07, 14.54], [3.411, 4.96, 14.372], [3.304, 11.568, 14.458], [6.13, 11.572, 16.419], [6.053, 7.064, 16.377], [6.054, 16.08, 16.378], [9.152, 11.573, 16.312], [9.104, 7.258, 16.347], [9.104, 15.885, 16.348], [7.612, 13.786, 16.25], [7.613, 9.359, 16.251], [7.627, 4.965, 16.396], [4.703, 13.771, 16.328], [4.701, 9.375, 16.328], [4.43, 4.964, 16.221], [6.132, 13.772, 18.371], [6.132, 9.374, 18.37], [6.086, 4.966, 18.36], [9.112, 13.773, 18.357], [9.112, 9.373, 18.357], [9.1, 4.966, 18.413], [7.632, 11.573, 18.356], [7.611, 7.176, 18.38], [7.611, 15.971, 18.38], [4.603, 11.573, 18.397], [4.609, 7.172, 18.4], [4.609, 15.974, 18.4], [6.114, 11.573, 20.441], [6.114, 7.168, 20.441], [6.114, 15.978, 20.441], [9.106, 11.573, 20.441], [9.106, 7.168, 20.441], [9.106, 15.978, 20.441], [7.61, 13.776, 20.441], [7.61, 9.371, 20.441], [7.61, 4.966, 20.441], [4.619, 13.776, 20.441], [4.619, 9.371, 20.441], [4.619, 4.966, 20.441], [6.114, 13.776, 22.546], [6.114, 9.371, 22.546], [6.114, 4.966, 22.546], [9.106, 13.776, 22.546], [9.106, 9.371, 22.546], [9.106, 4.966, 22.546], [7.61, 11.573, 22.546], [7.61, 7.168, 22.546], [7.61, 15.978, 22.546], [4.619, 11.573, 22.546], [4.619, 7.168, 22.546], [4.619, 15.978, 22.546]]}, "notes_on_the_results": {"warnings": ["By PET-MAD's energies of known phases, these two would react, by 0.13 eV an atom. This is their contact before any new phase has grown."]}, "run_times": ["search of a film's placings with PET-MAD (120 atoms): 85 s on 16 vCPUs (AMD EPYC).", "r²SCAN+rVV10 relaxation of a slab, 5 runs (48 to 120 atoms): 26 to 181 s each on 16 vCPUs (AMD EPYC, Intel Xeon).", "r²SCAN+rVV10 levels of a slab (120 atoms): 75 s on 16 vCPUs (Intel Xeon)."]}